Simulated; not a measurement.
{"formula": "CuNi2SbO6", "space_group": "R3", "property": "effective masses", "method": {"name": "r²SCAN+U without spin–orbit coupling or phonons, as the bare bands' conductivity masses, averaged over each edge's carriers at 300 K", "program": "The DFT code and BoltzTraP2 26.3.1"}, "notes": ["A carrier's mass is the harmonic mean over directions.", "The distance to the next band is the least at one k-point, among the states within 0.1 eV of the edge.", "Spin–orbit coupling on its heavy atoms can change the masses markedly.", "The moments are held in their order, which a real crystal may have lost at 300 K. Another order, even of nearly the same energy, can halve or double a heavy mass.", "These masses can depend strongly on the U, and with the same U two codes differed by a quarter in one of our tests. Real carriers in such a crystal may hop as small polarons, which are left out.", "The remaining notes are on the crystal's structure and ground state.", "r²SCAN binds monovalent Cu in oxides too weakly against divalent Cu and the metal, by about 0.1 eV for each Cu atom in our test against measurement. So it makes Cu₂O unstable against CuO and Cu, though the real one is stable.", "r²SCAN+U can choose the wrong magnetic order, or give one to a crystal that really has none."], "caution": "Some of these results are doubtful; see the notes after them.", "values": {"electron_mass_mₑ": 8.6, "electron_masses_by_direction_mₑ": {"in the ab plane": 6.5, "along c": 26}, "electron_density_of_states_mass_mₑ": 17, "effective_density_of_conduction_states_at_300_K_per_cm3": 1.7e+21, "distance_to_the_next_conduction_band_of_its_spin_eV": 0.07, "hole_mass_mₑ": 9.3, "hole_masses_by_direction_mₑ": {"in the ab plane": 8.8, "along c": 10}, "hole_density_of_states_mass_mₑ": 15, "effective_density_of_valence_states_at_300_K_per_cm3": 1.4e+21, "distance_to_the_next_valence_band_of_its_spin_eV": 0.0}, "structure": {"cell": {"a": 5.094, "c": 13.727}, "sites": [["Cu", "3a", 0, 0, 0], ["Ni", "3a", 0, 0, 0.2012], ["Ni", "3a", 0, 0, 0.705], ["Sb", "3a", 0, 0, 0.5021], ["O", "9b", 0.0092, 0.7012, 0.5994], ["O", "9b", 0.0135, 0.311, 0.101]], "relaxed_in": "r²SCAN+U (U = 2.4 eV on Ni)", "starting_structure": "a calculated one from the Alexandria database"}, "ground_state": {"method": "r²SCAN+U", "program": "dft", "energy_above_hull_meV_per_atom": 52, "magnetic_order": "antiferromagnetic"}, "notes_on_the_results": {"notes": ["The gap of these bands, 0.67 eV, is well under HSE06's, 1.61, but HSE06 can overstate the gaps of such compounds, so either may be the nearer.", "The magnetic cell is twice as large as the crystal's primitive cell. That folds the bands, so the next band can be the same one, brought from another wavevector.", "The remaining notes are on the crystal's structure and ground state.", "The crystal's relaxation began in space group P1 with 10 atoms in the primitive cell, and ended within 0.03 Å of the higher symmetry of space group R3.", "The crystal has moments on Cu, which has no U, and in our tests on such compounds the gap in r²SCAN+U was typically a third of HSE06's."], "on_the_method": {"known_error": "We have no test on magnets or on bands as narrow as its electrons' and holes', whose masses depend strongly on the functional and the U, and whose real carriers often hop as small polarons."}}, "run_times": {"this_property": ["r²SCAN+U single point with band energies, 6 runs (20 atoms, 256 k-points, spin-polarised): from 20 s (bands at 2 k-points) to 84 s (bands at 320 k-points) on 16 vCPUs (AMD EPYC), summing to 5.5 min.", "BoltzTraP2, band interpolation and Boltzmann transport (20 atoms, 12 bands, 319 irreducible k-points): 9 s on 4 vCPUs (Intel Xeon).", "Together these used 89 vCPU-minutes."]}}